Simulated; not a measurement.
{"formula": "Ta3GaC2", "space_group": "P6_3/mmc", "property": "dilute substitutional solute", "of": {"solute": "Rh"}, "method": {"name": "r²SCAN supercell, relaxed in a fixed cell and corrected for its strain", "program": "dft", "known_error": "In pure non-magnetic metals, plain r²SCAN missed 22 measured heats of solution by 0.13 eV on average and up to 0.5, 32 changes of volume by 0.6 Å³ and up to 3.8, with transition metals' the worst, and 18 bindings with a vacancy by 0.07 eV and up to 0.2, and all three heats at saturation were 0.3 to 0.7 eV too high; no compound was checked."}, "notes": ["One atom of Rh took the place of one of Ga or Ta or C in a supercell of 108 atoms that repeats every 9.3 Å, and the atoms were relaxed in the fixed cell. Each of four unlike sites was calculated.", "An element's sites are numbered in the order in which the structure lists them.", "The values leave out spin–orbit coupling."], "structure": {"cell": {"a": 3.095, "c": 18.964}, "sites": [["Ta", "2a", 0, 0, 0], ["Ta", "4f", "1/3", "2/3", 0.1354], ["Ga", "2b", 0, 0, 0.25], ["C", "4f", "1/3", "2/3", 0.5689]], "relaxed_in": "r²SCAN", "starting_structure": "a calculated one, made by putting other elements into a structure from the Materials Project or the Crystallography Open Database and relaxing it with the learned potential PET-OMat"}, "values": {"replaces": "Ga", "heat_of_solution_from_its_element_eV": 0.65, "chemical_potential_of_the_replaced_atom_for_that_heat_from_its_element_eV": -0.29, "heat_of_solution_at_saturation_eV": 1.86, "change_of_volume_Å3_per_solute_atom": 2.3}, "ground_state": {"method": "r²SCAN", "program": "dft", "energy_above_hull_meV_per_atom": 0, "magnetic_order": "none"}, "notes_on_the_results": {"notes": ["Its heat of solution on Ga is 0.65 eV, counted from fcc Rh (space group Fm-3m). That is for the growth of the host that favours the solute most, with a chemical potential, counted from the element at 0 K, of −0.29 eV for Ga, in equilibrium with solid Ta₄C₃ from our own calculations and solid Ta₂C from the Materials Project. The heat would be 1.16 eV on Ta2, 4.08 eV on Ta1 and 4.30 eV on C, in the growth that favours each. So those differences needn't be site preferences. The Rh prefers the site of Ga to that of Ta2 by 0.83 eV where the host is grown poorest in Ga or C, and the site of Ga to that of Ta2 by 0.22 eV where it is poorest in Ta. At saturation the heat on Ga is 1.86 eV, with chemical potentials, counted from the elements at 0 K, of −1.21 eV for Rh and −0.29 eV for Ga, in equilibrium with solid Ta₄C₃ from our own calculations, solid Rh₃Ga₅ from the Materials Project and solid Ta₂C from the Materials Project. That heat depends on how stable solid Ta₄C₃ really is, for which only a predicted structure was used. The higher the heat at saturation, the less dissolves.", "With the Rh on Ga, relaxing moves the nearest atoms: 6 Ta by 0.03 Å outwards; 6 Ga by 0.15 Å inwards. The Rh stays on the site, and as nearest neighbours has 6 Ta at 2.85 Å and 6 Ga at 2.94 Å. By the cell's stress and the host's bulk modulus, each atom of Rh would swell the crystal by 2.3 Å³, or 17% of a mean atom's volume. The Rh has next to no moment.", "On Ta2 the Rh would change the volume by −0.7 Å³, and has 3 C at 2.21 Å. On Ta1 it would change the volume by +2.0 Å³, and has 6 C at 2.06 to 2.54 Å. On C it would change the volume by +17.7 Å³, and has 6 Ta at 2.32 to 2.66 Å.", "No site between the atoms was calculated. Each cell was relaxed again after the Rh had been pushed 0.3 Å off its place, so that no symmetry could hold it. That lowered the cell's energy by 0.05 eV for the lone Rh on Ta1, and the results above are for that form. A lower form may still have been missed. Zero-point motion and the entropy of vibrations are left out."]}, "run_times": {"this_property": ["Choice of a supercell: 2 s on 16 vCPUs (AMD EPYC).", "r²SCAN single point, 3 runs (12 atoms, 1,323 k-points): 25 to 34 s each on 4 vCPUs (Intel Xeon), summing to 93 s.", "r²SCAN single point, 10 runs (108 atoms): from 85 s to 11 min (both of those: 147 k-points) on 16 vCPUs (Intel Xeon), summing to 45 min.", "r²SCAN relaxation in a fixed cell, 13 runs (108 atoms, 18 k-points): from 34 s (4 steps) to 7.3 min (9 steps) on 16 vCPUs, summing to 38 min.", "Together these used 22 vCPU-hours.", "Its runs, timed or not, include those on the perfect crystal, but not any shared ones behind its elements' energies and its competing phases."]}}